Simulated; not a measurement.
{"film": "MoSi2", "face": "tetragonal MoSi₂(110)", "precursor": "MoH2Cp2", "co_reactants": ["SiH3Cl"], "abbreviations": {"CpH": "cyclopentadiene, C5H6", "Cp": "cyclopentadienyl, C5H5"}, "about": "A calculated cycle of thermal atomic layer deposition (ALD), in growth on one face of the film itself, so it says nothing of nucleation on another material. Its values are calculated, and use a measurement only where they say so. The precursor and the process may never have been tried, and volatility wasn't calculated. * marks an adsorbed species, (g) a gas and (s) a solid. Formulas show which atoms are joined, and no multiple bonds.", "caveat": "In rev-vdW-DF2's tests of this slab with Cl, CO and an adatom, a finer k-mesh than the energies' moved an energy of adsorption by up to 0.005 eV (0.2%), a wider cell (where the site was the same) by 0.007 eV (0.3%), and more held layers by 0.04 eV (2.1%), where the percentages are of those energies' mean size. The film is taken to be this form of the crystal, though it may grow in another, or be amorphous.", "series": ["Thermal ALD on tetragonal MoSi₂(110) with SiH3Cl, in which the metal's precursor changes", "Thermal ALD on tetragonal MoSi₂(110) from MoH2Cp2, in which the co-reactant changes", "Thermal ALD from MoH2Cp2 and SiH3Cl, in which the film or its face changes"], "conditions": "MoH2Cp2 at 10 Pa for 2 s, then SiH3Cl at 100 Pa for 10 s, each followed by 5 s in vacuum.", "method": {"slab": "The slab was cut from the crystal at rev-vdW-DF2's lattice (a = 3.215, c = 7.867 Å), and is 6.8 Å thick, with its lowest 50% of atoms held and Mo and Si outermost. In rev-vdW-DF2 its surface energy is 8% above that of the lowest face that was tried, (112), at chemical potentials midway between those of the film's equilibria with its two neighbouring solids.", "dft": "Plane-wave PAW DFT in our DFT code. Each adsorbed fragment and each step was calculated alone on a slab about 11 to 14 Å wide. Learned potentials proposed poses and paths, and rev-vdW-DF2 gave the structures and the adsorbates' harmonic vibrations. r²SCAN+rVV10, optB88-vdW and RPBE are single points on those. optB88-vdW is close kin to rev-vdW-DF2, so their agreement shows little. RPBE has no dispersion, and can leave a molecule unbound on those structures, which acts as a false barrier to its landing, so its kinetics means little for bulky precursors.", "network": "The steps were listed by rule: the loss of each ligand, the scissions of small fragments, chosen transfers of H and of ligands, and the ways to volatile products. A step outside that list may be faster. A metal complex or silane that any of our cycles doses is taken only in the pose in which it lands, even where a step makes it on the face. Some have a form that is lower by 0.2 to about 2 eV, so such a step can be far too slow. A larger ligand breaks down only by the one or two routes that a rough search with the learned potential PET-MAD found easiest, and takes H in one order. That choice matters: for one Ru precursor, adding other cycles' carbon fragments cut the growth 7 to 600 times, and the precursor's own deposition thousands of times.", "rates": "Harmonic transition-state theory, on the adsorbates' own modes less a saddle's lowest, with those under 50 cm⁻¹ raised to that, and ideal gases with their full entropy. There's no tunnelling, and equivalent paths count once. Diffusion and a molecule's landing in its adsorbed state are assumed to have no barrier. An atom joins or leaves a solid, with no barrier, as a bare adatom. On a flat face a lone one usually lies well above the solid, so the last ligand may leave more easily at a real step or island. A metal atom can also do so with one of the face's O, as at a kink, and in a further run with one halogen. Either can give etching, which may or may not be real. Where DFT's layers of a compound film's own elements, or of Al or Zn, gather into islands, atoms also pass straight between those and the solids, which can speed etching as well as growth, though a step's values are a lone adatom's. Other atoms first have to leave theirs.", "simulation": "Our own mean-field rate equations, with 15 sites a nm² and nothing fitted to measurements, ran from the clean face for up to 100 cycles. Residues can go on building up for thousands, so even a growth that isn't marked as still changing may later fall, or stop. By-products never return, one with a metal, Si or B but no C or H leaves no faster than its vapour pressure in that functional allows (where it isn't also a reactant, and the calculated solids and 100 Pa of O2 can make it up; RPBE's is often many powers of ten above the others', and can give false etching), and the face keeps its structure. In a cycle, residues stay on top and block the face, and a solid that their chemical potentials favour is only noted. The precursor was also run by itself, on the steps that all its cycles on this face share, and once more with its metal's carbides, nitrides, oxides and phosphides free to grow and one atomic layer of the film within reach. Any carbon of its own can also become graphite, with no barrier, in a third such run, and in no other. In those three its own O, and its N except on a nitride, are crowded as its other fragments are. No other solid has a surface of its own, so the model can miss the growth of an oxide that ends a real window. The cycles ended sooner only where they repeated exactly, or were very slow to integrate. Any others are marked as still changing if their deposit varied by over 5% plus 0.005 atoms a nm² in the last 30, unless they swing. A swing's mean can depend on the time steps. The metal and each calculated compound of the film's two elements can grow, with no barrier to nucleation or to mixing, though a bare metal atom reaches a compound only through its pure solid, and one atomic layer of the earlier film can react in each cycle, or in the whole of a reactant's run by itself. Many windows rest on that depth. Si or B that nothing takes up stays adsorbed, so its dose limits itself by assumption. Bare foreign adatoms that are under 1e-20 a site name no solid, unless the face also holds islands of them, or bare carbon chains.", "crowding": "A fragment's binding weakens as in DFT's layers of it, or of one with the same two or more atoms other than H, and steeply beyond the densest, which a small cell can make too sharp for a large ligand. Any other, and NH3, is raised by the layer's spreading pressure times its van der Waals footprint, and if it's volatile by at most its binding. Any attraction in DFT's layers is left out, unless single atoms gather into islands. A gas with a calculated vapour pressure counts as volatile above 1e-4 Pa, a sharp switch that can itself start or stop the growth. Only this cycle's own layers lend their curves, so another cycle on this face may crowd the same fragment differently. A molecule that may lie on top of the layer takes almost no room, so one that evaporates slowly can pile up past a layer. A metal complex's saddle is raised as its reactants are, and any other by the mean of its two sides. There are no hydrogen bonds between unlike species, so NH3 and H2O are hindered too much. In 5678 of our rev-vdW-DF2 calculations of a fragment or a saddle in a layer of another, made after this rule was chosen, the mean rise was 0.52 eV, and 0.80 eV by this rule, whose mean error was 0.50 eV (77% of the rises' mean size). 40% of those layers were of O, CO, Cl or F, and 75% on pure metals. A full layer can jam, since a step's products need their whole size in it, which can give a false lack of growth. Growth can be very sensitive to those sizes: making one residue 7% smaller cut one cycle's a hundredfold, and giving fragments that differ only in H their own sizes, in place of one, moved some onsets by over 200 K, in several functionals alike. The model also assumes that H crowds only H, that bare metal atoms crowd only each other, that a co-reactant's own O, N, halogen, Si, B, Al or Zn species crowd only each other (but for O beside a halide or oxide precursor), and that all the rest crowd each other. In DFT's layers those groups do crowd each other. The assumption stands in for a real layer's defects and for reactions on top of it, so the groups' amounts can add up to more than a real face holds. One further run has a single group. Where a layer was calculated in two cells, and its lone fragment binds more strongly in the wider one than in the narrower, that gain is left out, as is any smaller repulsion."}, "checks_against_measurements": ["This model missed our pass mark against published processes (70% of each outcome right, and temperatures within 50 K, better than guessing their median and 75% in order). So did an earlier version, whose cases guided its changes. It ran at its own doses, on flat faces, and is fitted to no case, but wasn't built blind to any. Growth counted, self-limited or not, at any temperature that the paper tried, unless one foreign solid stayed favoured. The figures are rev-vdW-DF2's. Its new cases are too few for a pass. Of 6 processes that grew the metal, it grew it in 3, but all of those are just old cases with one more dose. In 6 that grew an oxide or a nitride, it grew no metal, but nothing else either. For 7 precursors, its temperatures of decomposition were a mean 219 K from the published ones (42% of the absolute temperature; +162 K with its sign), or 120 K (23%; +40 K) if their carbon can become graphite, against 85 K for guessing their median. Many of the published ones are only upper bounds, and one is disputed. On the old cases, which are no test of the changes, it grew the metal in 19 of the 24 that did (RPBE in 4, and rev-vdW-DF2 in 2 if every adsorbate crowds every other), and wrongly in 3 of the 11 that didn't. It was off by 78 K (16%; +58 K) in 18 lowest reported temperatures of growth, against 47 K for guessing, and by 267 K (50%; +255 K) in 8 of decomposition, or 126 K (24%; +37 K) with graphite, against 86 K. Temperatures outside 50 to 650 °C count as those ends, and without graphite 9 of the 15 precursors didn't decompose below 650 °C. Most of the processes that grew the metal burn the ligands of Ru, Rh or Ir, and none confirms the model's growth from a chloride, or of a silicide or an aluminide.", "The model also missed our pass mark on published processes for Co, Cu, Ni, Pt, W and four nitrides, with no silicide or aluminide among them. They were listed beforehand, but the model was then changed after runs on closely related cycles, and a few weren't calculated. In rev-vdW-DF2 it grew the metal in 13 of 15 that did (7 if every adsorbate crowds every other, and 4 in RPBE), though two of those were only a Cu precursor's own decomposition. The count stayed at 13 until more of nitrogen's steps were added, which made it 14, but that came after these results had been seen, so the gain is no test. It grew the metal in just 2 of 12 more that had been set aside as poorer tests. It grew a conducting nitride in 2 of 10 that did, and only from 450 °C. Of 28 that gave an oxide, another nitride or nothing, it wrongly grew the conductor in 11 (4 with that crowding), and nothing in 14. With O₂ or O₃ as the only co-reactant, all 12 processes of Co, Cu, Ni and W really gave oxides, but it gave the metal in 7. It was off by a mean 122 K (23% of the absolute temperature; +89 K with its sign) in 11 lowest reported temperatures of growth, most of all on the nitrides, against 79 K for guessing their median. In 11 temperatures of decomposition, many only bounds and none on Cu or Ni, it was off by 264 K (51%; +264 K), or 135 K (26%; +84 K) with graphite, against 66 K. Those figures count as 650 °C the 2 that didn't grow below that, and the 7 that didn't decompose (1 with graphite).", "Against the tabulated enthalpies of 26 whole reactions of 12 precursors (halides, carbonyls and RuO₄), for each molecule of precursor, the mean absolute error was 1.57 eV (47% of the mean size) in rev-vdW-DF2, 1.59 (47%) in r²SCAN+rVV10, 1.94 (57%) in optB88-vdW and 1.76 (52%) in RPBE. Every one was too far uphill in every method, so the methods' spread doesn't show this error. VASP repeated three of them in all but RPBE, and was a further 0.05 to 0.36 eV uphill (2% to 13% of the error). In rev-vdW-DF2, 93 differences between them of over 0.3 eV (5.1 on average) were 15% off, and 95% had the right sign. So rev-vdW-DF2 missed our pass mark (0.5 eV and 15%). For 3 that burn two precursors' ligands, the mean absolute error was 5.53 eV (8.9% of the mean size) in rev-vdW-DF2, 4.46 (7.1%) in r²SCAN+rVV10, 5.67 (9.1%) in optB88-vdW and 4.88 (7.8%) in RPBE. So rev-vdW-DF2 missed our pass mark (the same).", "Against 15 barriers of small molecules on Ru, Rh, Ir and NiAl, derived from measurements (three are those of functionals that match molecular beams, one of them RPBE), the mean absolute error was 0.41 eV (46% of the mean size) in rev-vdW-DF2, 0.50 (55%) in r²SCAN+rVV10, 0.35 (39%) in optB88-vdW and 0.16 (18%) in RPBE. On average rev-vdW-DF2 put the 7 from the gas 0.56 eV (77%) too low, the 5 splittings on the surface 0.29 eV (31%) too low and the 3 recombinations 0.28 eV (22%) too high. In rev-vdW-DF2, 29 differences between them of over 0.2 eV (0.87 on average) were 58% off, and 86% had the right sign. So rev-vdW-DF2 missed our pass mark (0.2 eV and 25%, with differences under 50% off and 85% right in sign). RPBE met it. Trends between faces are barely tested. No measured case had a halogen, a precursor or a large ligand, or was on Mo or a silicide.", "Against 9 binding energies of H, O and small molecules on Ru, Rh and Ir, derived from measurements, the mean absolute error was 0.33 eV (29% of the mean size) in rev-vdW-DF2, 0.49 (43%) in r²SCAN+rVV10, 0.33 (29%) in optB88-vdW and 0.29 (25%) in RPBE. In rev-vdW-DF2, all of them were too strong. RPBE's error is mostly that of NH₃ and two alkanes, which it binds too weakly or not at all. In rev-vdW-DF2, 7 differences between them of over 0.2 eV (0.61 on average) were 25% off, and 100% had the right sign. So rev-vdW-DF2 missed our pass mark (0.2 eV and 25%, with differences under 50% off and 85% right in sign). Trends between faces are barely tested. No measured case had a halogen, a precursor or a large ligand, or was on Mo or a compound."], "this_network": {"fragments": 84, "steps": {"with a saddle": 111, "with no saddle on their lowest proposed path": 2, "with an estimated top": 4, "dropped, since a fragment of theirs falls apart by itself": 1}, "layers": 14}, "how_steps_are_given": "Each functional's list is the reaction energy and the barrier (electronic, in eV), and log10 of the rate constant per second at 200, 300 and 400 °C. All are for the bare face, and count from reactants that lie apart, so crowding changes them. A rate is the constant times each reactant's coverage, and a landing's is for one site at its dose's pressure. The bonds and the prefactor are rev-vdW-DF2's, and the prefactor goes with the electronic barrier at 300 °C. The lists of fastest steps rank only scissions, chosen transfers and desorption, and not additions or most other reverse steps, which may be faster.", "cycle": {"simulation": "rev-vdW-DF2's at 400 °C", "outcome": "no growth of MoSi2, with solid C favoured", "route": "A closed route for one unit of film, which doesn't run at any useful rate. It's pieced together from the commonest steps in any of that simulation's cycles, with a preference for taking up a co-reactant and for ordinary by-products.", "net": {"reaction": "MoH2Cp2(g) + 3 SiH3Cl(g) → MoSi2(s) + cyclo[CH(SiCl3)CHCHCHCH](g) + CpH(g) + 5 H2(g)", "electronic energy, and free energy at 200, 300 and 400 °C with each gas at 1 bar, in eV": {"rev-vdW-DF2": [-1.9, -3.52, -3.83, -4.15], "r²SCAN+rVV10": [-1.8, -3.42, -3.74, -4.05], "optB88-vdW": [-1.51, -3.13, -3.44, -3.76], "RPBE": [-1.46, -3.08, -3.39, -3.71]}, "agreement": "The functionals agree on the sign at 300 °C, where they differ by up to 0.44 eV, or 12% of its mean size.", "by_other_methods": {"about": "Enthalpy at 298 K, partly from measurement. The gases and the solid's free atoms are in each method, in Gaussians, with rev-vdW-DF2's vibrations. The atoms condense by their elements' measured enthalpies of sublimation (CRC Handbook, 2000), and a compound forms from its elements in rev-vdW-DF2. It has no spin–orbit coupling, whose lowering of a heavy atom would put deposition further downhill. No rate or simulation uses it. Against the tabulated enthalpies of 12 reductions of gaseous halides and oxides by H₂, the mean absolute error was 0.46 eV (20% of the mean size) in ωB97M-V, 0.55 (23%) in ωB97M(2) and 0.35 (15%) in CCSD(T). So ωB97M-V missed our pass mark (0.5 eV and 15%). On the 26 reactions by which the slabs' methods were checked, the mean absolute error was 0.72 eV (21% of the mean size) in ωB97M-V, 0.85 (25%) in ωB97M(2) and 0.32 (9.4%) in CCSD(T). On the 3 that burn ligands, the mean absolute error was 1.68 eV (2.7% of the mean size) in ωB97M-V, 1.68 (2.7%) in ωB97M(2) and 0.32 (2.1%) in CCSD(T) (on the 1 that gave a value). No scored case had Rh or Ir.", "enthalpy_at_25_°C_eV": {"CCSD(T)": -2.42, "ωB97M-V": -2.48, "ωB97M(2)": -1.91}}}, "doses": [{"dose": "MoH2Cp2", "sum": "MoH2Cp2(g) + 4 Si* → MoSi2(s) + 2 cyclo[CH(Si)CHCHCHCH]* + H2(g)", "steps": [{"step": "MoH2Cp2(g) → MoH2Cp2*", "rev-vdW-DF2": [-2.82, 0.0, 3.7, 3.7, 3.7], "r²SCAN+rVV10": [-2.84, 0.0, 3.7, 3.7, 3.7], "optB88-vdW": [-2.83, 0.0, 3.7, 3.7, 3.7], "RPBE": [-0.8, 0.0, 3.7, 3.7, 3.7]}, {"step": "MoH2Cp2* → MoH2(Cp)* + (Cp)*", "rev-vdW-DF2": [-0.28, 0.35, 9.3, 10.0, 10.4], "r²SCAN+rVV10": [-0.41, 0.33, 9.6, 10.2, 10.6], "optB88-vdW": [-0.13, 0.31, 9.7, 10.3, 10.7], "RPBE": [-0.17, 0.21, 10.8, 11.2, 11.4], "bonds_at_the_saddle": "Mo–C 2.99 Å", "log10_prefactor": 13.0}, {"step": "MoH2(Cp)* → MoH(Cp)* + H*", "rev-vdW-DF2": [-0.13, 0.37, 9.6, 10.2, 10.7], "r²SCAN+rVV10": [-0.1, 0.36, 9.6, 10.3, 10.7], "optB88-vdW": [-0.17, 0.38, 9.4, 10.1, 10.6], "RPBE": [-0.13, 0.36, 9.7, 10.3, 10.7], "bonds_at_the_saddle": "Mo–H 2.97 Å", "log10_prefactor": 13.4}, {"step": "MoH(Cp)* → Mo(Cp)* + H*", "rev-vdW-DF2": [0.81, 0.81, 5.9, 7.5, 8.6], "r²SCAN+rVV10": [0.91, 0.91, 4.9, 6.6, 7.9], "optB88-vdW": [0.74, 0.74, 6.6, 8.0, 8.9], "RPBE": [0.62, 0.62, 7.6, 8.8, 9.6], "bonds_at_the_saddle": "Mo–H 2.71 Å", "log10_prefactor": 14.6}, {"step": "Mo(Cp)* → Mo(cyclo[CCHCHCHCH])* + H*", "rev-vdW-DF2": [0.33, 0.77, 5.2, 6.4, 7.2], "r²SCAN+rVV10": [0.4, 0.84, 4.5, 5.8, 6.7], "optB88-vdW": [0.39, 0.9, 3.8, 5.2, 6.2], "RPBE": [0.61, 1.07, 2.1, 3.8, 5.0], "bonds_at_the_saddle": "C–H 1.69 Å", "log10_prefactor": 13.2}, {"step": "Mo(cyclo[CCHCHCHCH])* → Mo* + cyclo[CCHCHCHCH]*", "note": "Its top is the highest of several saddles.", "rev-vdW-DF2": [1.36, 1.9, -7.9, -4.4, -1.9], "r²SCAN+rVV10": [1.53, 2.16, -10.7, -6.7, -3.9], "optB88-vdW": [1.37, 1.92, -8.1, -4.5, -2.0], "RPBE": [1.66, 2.28, -11.9, -7.7, -4.7], "bonds_at_the_saddle": "Mo–C 2.91 Å", "log10_prefactor": 12.3}, {"step": "2 H* → H2*", "rev-vdW-DF2": [-0.14, 0.15, 11.0, 11.3, 11.5], "r²SCAN+rVV10": [-0.21, 0.1, 11.5, 11.7, 11.8], "optB88-vdW": [-0.1, 0.22, 10.3, 10.7, 11.0], "RPBE": [-0.2, 0.11, 11.4, 11.6, 11.8], "bonds_at_the_saddle": "H–H 1.38 Å", "log10_prefactor": 12.6}, {"step": "H2* → H2(g)", "rev-vdW-DF2": [0.61, 0.61, 8.6, 9.6, 10.3], "r²SCAN+rVV10": [0.69, 0.69, 7.7, 8.9, 9.7], "optB88-vdW": [0.55, 0.55, 9.3, 10.1, 10.7], "RPBE": [0.38, 0.38, 11.1, 11.6, 12.0], "log10_prefactor": 15.0}, {"step": "Mo* → Mo(s)", "reaction_energy_eV": {"rev-vdW-DF2": -1.89, "r²SCAN+rVV10": -2.04, "optB88-vdW": -1.8, "RPBE": -1.8}}, {"step": "3 Mo(s) + Si* → Mo3Si(s)", "times": "1/3", "reaction_energy_eV": {"rev-vdW-DF2": -0.9, "r²SCAN+rVV10": -1.05, "optB88-vdW": -0.75, "RPBE": -0.99}}, {"step": "1/5 Mo3Si(s) + Si* → 3/5 MoSi2(s)", "times": "5/3", "reaction_energy_eV": {"rev-vdW-DF2": -0.26, "r²SCAN+rVV10": -0.3, "optB88-vdW": -0.15, "RPBE": -0.34}}, {"step": "Mo(Cp)* + cyclo[CCHCHCHCH]* → Mo(cyclo[CCHCHCHCH])(Cp)*", "rev-vdW-DF2": [-0.27, 0.55, 7.7, 8.6, 9.2], "r²SCAN+rVV10": [-0.25, 0.55, 7.7, 8.6, 9.2], "optB88-vdW": [-0.21, 0.6, 7.2, 8.2, 8.9], "RPBE": [-0.11, 0.74, 5.7, 6.9, 7.8], "bonds_at_the_saddle": "Mo–C 2.90 Å", "log10_prefactor": 13.4}, {"step": "Mo(cyclo[CCHCHCHCH])(Cp)* + H* → MoCp2*", "rev-vdW-DF2": [0.26, 0.64, 6.2, 7.3, 8.1], "r²SCAN+rVV10": [0.21, 0.6, 6.6, 7.6, 8.4], "optB88-vdW": [0.2, 0.6, 6.6, 7.7, 8.4], "RPBE": [0.03, 0.47, 7.9, 8.8, 9.3], "bonds_at_the_saddle": "C–H 1.61 Å", "log10_prefactor": 12.9}, {"step": "MoCp2* → Mo(Cp)* + (Cp)*", "rev-vdW-DF2": [0.05, 0.67, 6.2, 7.5, 8.4], "r²SCAN+rVV10": [0.05, 0.72, 5.7, 7.1, 8.1], "optB88-vdW": [0.05, 0.62, 6.8, 8.0, 8.8], "RPBE": [0.07, 0.77, 5.1, 6.6, 7.6], "bonds_at_the_saddle": "Mo–C 3.08 Å", "log10_prefactor": 13.4}, {"step": "(Cp)* + Si* → cyclo[CH(Si)CHCHCHCH]*", "times": "2", "rev-vdW-DF2": [0.37, 0.7, 6.9, 8.2, 9.2], "r²SCAN+rVV10": [0.37, 0.83, 5.5, 7.1, 8.2], "optB88-vdW": [0.29, 0.61, 7.9, 9.1, 9.9], "RPBE": [0.03, 0.46, 9.5, 10.4, 11.0], "bonds_at_the_saddle": "Si–C 2.51 Å", "log10_prefactor": 14.4}]}, {"dose": "SiH3Cl", "sum": "2 cyclo[CH(Si)CHCHCHCH]* + 3 SiH3Cl(g) → cyclo[CH(SiCl3)CHCHCHCH](g) + CpH(g) + 4 H2(g) + 4 Si*", "steps": [{"step": "cyclo[CH(Si)CHCHCHCH]* → (Cp)* + Si*", "rev-vdW-DF2": [-0.37, 0.33, 9.8, 10.4, 10.8], "r²SCAN+rVV10": [-0.37, 0.47, 8.4, 9.2, 9.8], "optB88-vdW": [-0.29, 0.32, 10.0, 10.6, 11.0], "RPBE": [-0.03, 0.42, 8.8, 9.6, 10.1], "bonds_at_the_saddle": "Si–C 2.51 Å", "log10_prefactor": 13.3}, {"step": "SiH3Cl(g) → SiH3Cl*", "times": "3", "rev-vdW-DF2": [-1.61, 0.0, 5.0, 5.0, 4.9], "r²SCAN+rVV10": [-1.63, 0.0, 5.0, 5.0, 4.9], "optB88-vdW": [-1.52, 0.0, 5.0, 5.0, 4.9], "RPBE": [-0.71, 0.0, 5.0, 5.0, 4.9]}, {"step": "SiH3Cl* → SiH2Cl* + H*, with no saddle by assumption", "times": "3", "note": "Many starts of SiH3Cl* fell apart as they relaxed on the learned potential PET-MAD, so the simulation lets it split and rejoin with no saddle, beside any path that has one. DFT didn't test that.", "reaction_energy_eV": {"rev-vdW-DF2": 0.14, "r²SCAN+rVV10": 0.14, "optB88-vdW": 0.14, "RPBE": 0.02}}, {"step": "SiH2Cl* → SiHCl* + H*", "times": "3", "rev-vdW-DF2": [-0.11, 0.24, 10.9, 11.3, 11.5], "r²SCAN+rVV10": [-0.18, 0.23, 10.9, 11.3, 11.6], "optB88-vdW": [-0.06, 0.27, 10.6, 11.0, 11.3], "RPBE": [-0.09, 0.32, 10.1, 10.6, 11.0], "bonds_at_the_saddle": "Si–H 2.83 Å", "log10_prefactor": 13.4}, {"step": "SiHCl* → SiCl* + H*", "times": "3", "note": "Its lowest proposed path had no saddle. Any further barrier is the height of a pose on that path over the lowest one.", "rev-vdW-DF2": [0.07, 0.07, 13.0, 13.1, 13.1], "r²SCAN+rVV10": [0.12, 0.12, 12.8, 13.0, 13.1], "optB88-vdW": [0.05, 0.05, 13.0, 13.1, 13.1], "RPBE": [0.07, 0.07, 13.0, 13.1, 13.1], "log10_prefactor": 13.7}, {"step": "(Cp)* + H* → CpH*", "rev-vdW-DF2": [-0.39, 0.72, 5.4, 6.8, 7.7], "r²SCAN+rVV10": [-0.48, 0.77, 4.9, 6.3, 7.4], "optB88-vdW": [-0.4, 0.69, 5.7, 7.0, 8.0], "RPBE": [-0.49, 0.52, 7.5, 8.5, 9.2], "bonds_at_the_saddle": "C–H 1.63 Å", "log10_prefactor": 13.1}, {"step": "CpH* → CpH(g)", "rev-vdW-DF2": [1.79, 1.79, 0.1, 3.3, 5.5], "r²SCAN+rVV10": [1.93, 1.93, -1.4, 2.1, 4.5], "optB88-vdW": [1.69, 1.69, 1.1, 4.1, 6.2], "RPBE": [0.44, 0.44, 13.0, 13.1, 13.1], "log10_prefactor": 19.0}, {"step": "SiCl* → Cl* + Si*", "times": "3", "rev-vdW-DF2": [-0.42, 0.04, 11.9, 12.0, 12.0], "r²SCAN+rVV10": [-0.35, 0.18, 10.4, 10.7, 11.0], "optB88-vdW": [-0.45, 0.02, 12.1, 12.1, 12.2], "RPBE": [-0.19, 0.29, 9.3, 9.8, 10.2], "bonds_at_the_saddle": "Si–Cl 2.66 Å", "log10_prefactor": 12.3}, {"step": "cyclo[CH(Si)CHCHCHCH]* + Cl* → cyclo[CH(SiCl)CHCHCHCH]*", "rev-vdW-DF2": [-0.22, 0.4, 8.0, 8.7, 9.2], "r²SCAN+rVV10": [-0.23, 0.52, 6.7, 7.7, 8.4], "optB88-vdW": [-0.1, 0.4, 8.0, 8.8, 9.3], "RPBE": [0.02, 0.52, 6.8, 7.7, 8.4], "bonds_at_the_saddle": "Cl–Si 2.20 Å", "log10_prefactor": 12.3}, {"step": "cyclo[CH(SiCl)CHCHCHCH]* + Cl* → cyclo[CH(SiCl2)CHCHCHCH]*", "rev-vdW-DF2": [0.02, 0.06, 11.5, 11.6, 11.7], "r²SCAN+rVV10": [0.03, 0.1, 11.0, 11.2, 11.3], "optB88-vdW": [0.01, 0.05, 11.6, 11.7, 11.7], "RPBE": [0.09, 0.16, 10.4, 10.8, 11.0], "bonds_at_the_saddle": "Cl–Si 2.93 Å", "log10_prefactor": 12.1}, {"step": "cyclo[CH(SiCl2)CHCHCHCH]* + Cl* → cyclo[CH(SiCl3)CHCHCHCH]*", "note": "Its top is the highest of several saddles.", "rev-vdW-DF2": [1.52, 1.92, -8.7, -5.1, -2.6], "r²SCAN+rVV10": [1.35, 2.0, -9.6, -5.8, -3.2], "optB88-vdW": [1.45, 1.94, -9.0, -5.3, -2.8], "RPBE": [0.85, 1.95, -9.1, -5.4, -2.8], "bonds_at_the_saddle": "Si–Cl 2.12 Å", "log10_prefactor": 11.7}, {"step": "cyclo[CH(SiCl3)CHCHCHCH]* → cyclo[CH(SiCl3)CHCHCHCH](g)", "rev-vdW-DF2": [1.82, 1.82, 0.5, 3.8, 6.1], "r²SCAN+rVV10": [1.93, 1.93, -0.7, 2.8, 5.3], "optB88-vdW": [1.77, 1.77, 1.1, 4.3, 6.5], "RPBE": [0.31, 0.31, 13.0, 13.1, 13.1], "log10_prefactor": 19.8}, {"step": "2 H* → H2*", "times": "4", "values": "as above"}, {"step": "H2* → H2(g)", "times": "4", "values": "as above"}]}]}, "competing_reactions": {"fastest_steps_of_each_reactant_and_ligand": {"MoH2Cp2*": [{"step": "MoH2Cp2* → MoHCp2* + H*", "rev-vdW-DF2": [0.33, 0.34, 9.7, 10.3, 10.7], "r²SCAN+rVV10": [0.35, 0.37, 9.3, 10.0, 10.5], "optB88-vdW": [0.32, 0.34, 9.7, 10.3, 10.7], "RPBE": [0.31, 0.33, 9.7, 10.3, 10.7], "bonds_at_the_saddle": "Mo–H 2.90 Å", "log10_prefactor": 13.3}, {"step": "MoH2Cp2* → MoH2(cyclo[CCHCHCHCH])(Cp)* + H*", "rev-vdW-DF2": [-0.8, 0.43, 9.7, 10.2, 10.6], "r²SCAN+rVV10": [-0.79, 0.52, 8.7, 9.4, 9.9], "optB88-vdW": [-0.66, 0.53, 8.5, 9.3, 9.8], "RPBE": [-0.66, 0.61, 7.7, 8.6, 9.2], "bonds_at_the_saddle": "C–H 1.53 Å", "log10_prefactor": 14.0}, {"step": "MoH2Cp2* → MoH2(Cp)* + (Cp)*", "values": "as above"}, {"step": "MoH2Cp2* → MoH2Cp2(g)", "rev-vdW-DF2": [2.82, 2.82, -12.8, -7.5, -3.9], "r²SCAN+rVV10": [2.84, 2.84, -13.0, -7.7, -4.0], "optB88-vdW": [2.83, 2.83, -12.9, -7.6, -4.0], "RPBE": [0.8, 0.8, 8.8, 10.3, 11.3], "log10_prefactor": 17.3}], "SiH3Cl*": [{"step": "SiH3Cl* → SiH2Cl* + H*, with no saddle by assumption", "values": "as above"}, {"step": "SiH3Cl* → SiH2Cl* + H*", "rev-vdW-DF2": [0.14, 0.18, 11.9, 12.1, 12.2], "r²SCAN+rVV10": [0.14, 0.14, 12.5, 12.7, 12.8], "optB88-vdW": [0.14, 0.23, 11.3, 11.6, 11.8], "RPBE": [0.02, 0.11, 12.5, 12.6, 12.7], "bonds_at_the_saddle": "Si–H 2.37 Å", "log10_prefactor": 13.6}, {"step": "SiH3Cl* → SiH3* + Cl*", "rev-vdW-DF2": [-0.11, 0.12, 11.6, 11.8, 11.9], "r²SCAN+rVV10": [-0.1, 0.13, 11.4, 11.6, 11.8], "optB88-vdW": [-0.15, 0.12, 11.6, 11.8, 11.9], "RPBE": [-0.18, 0.13, 11.4, 11.6, 11.8], "bonds_at_the_saddle": "Si–Cl 2.78 Å", "log10_prefactor": 12.8}, {"step": "SiH3Cl* → SiH3Cl(g)", "rev-vdW-DF2": [1.61, 1.61, -0.3, 2.6, 4.6], "r²SCAN+rVV10": [1.63, 1.63, -0.6, 2.4, 4.4], "optB88-vdW": [1.52, 1.52, 0.6, 3.3, 5.2], "RPBE": [0.71, 0.71, 9.3, 10.5, 11.3], "log10_prefactor": 16.7}], "(Cp)*": [{"step": "(Cp)* → cyclo[CCHCHCHCH]* + H*", "rev-vdW-DF2": [-0.03, 0.89, 6.3, 7.7, 8.7], "r²SCAN+rVV10": [-0.01, 0.97, 5.5, 7.0, 8.1], "optB88-vdW": [-0.03, 0.95, 5.7, 7.2, 8.3], "RPBE": [0.02, 0.93, 5.9, 7.4, 8.4], "bonds_at_the_saddle": "C–H 1.75 Å", "log10_prefactor": 15.6}]}, "the_precursor_alone": {"about": "One dose and purge of the precursor on the clean face at 400 °C, in rev-vdW-DF2's simulation.", "gases_given_off_less_taken_up_per_nm2": {"H2(g)": 5.6, "MoH2Cp2(g)": -2.3}, "left_on_each_nm2": {"Mo(cyclo[CCHCHCHCH])*": 2.1, "cyclo[CCCHCHCH]*": 1.9, "Si*": 0.91, "cyclo[CH(Si)CHCHCHCH]*": 0.29, "CCHCHC*": 0.22, "C2*": 0.074}, "one_of_its_routes": "MoH2Cp2(g) → Mo(cyclo[CCHCHCHCH])* + cyclo[CCCHCHCH]* + 5/2 H2(g)", "steps": [{"step": "MoH2Cp2(g) → MoH2Cp2*", "values": "as above"}, {"step": "MoH2Cp2* → MoH2(cyclo[CCHCHCHCH])(Cp)* + H*", "values": "as above"}, {"step": "MoH2(cyclo[CCHCHCHCH])(Cp)* → MoH2(Cp)* + cyclo[CCHCHCHCH]*", "rev-vdW-DF2": [0.48, 1.71, -4.2, -1.1, 1.1], "r²SCAN+rVV10": [0.37, 1.75, -4.6, -1.4, 0.8], "optB88-vdW": [0.51, 1.59, -3.0, -0.1, 2.0], "RPBE": [0.51, 1.54, -2.4, 0.4, 2.4], "bonds_at_the_saddle": "Mo–C 3.23 Å", "log10_prefactor": 13.9}, {"step": "MoH2(Cp)* → MoH(Cp)* + H*", "values": "as above"}, {"step": "MoH(Cp)* → Mo(Cp)* + H*", "values": "as above"}, {"step": "Mo(Cp)* → Mo(cyclo[CCHCHCHCH])* + H*", "values": "as above"}, {"step": "cyclo[CCHCHCHCH]* → cyclo[CCCHCHCH]* + H*", "rev-vdW-DF2": [-0.57, 0.56, 9.8, 10.5, 11.1], "r²SCAN+rVV10": [-0.64, 0.55, 9.9, 10.6, 11.2], "optB88-vdW": [-0.56, 0.55, 9.9, 10.7, 11.2], "RPBE": [-0.45, 0.48, 10.6, 11.2, 11.7], "bonds_at_the_saddle": "C–H 1.66 Å", "log10_prefactor": 15.5}, {"step": "2 H* → H2*", "times": "5/2", "values": "as above"}, {"step": "H2* → H2(g)", "times": "5/2", "values": "as above"}]}, "by_thermodynamics": {"about": "Each reactant's most favourable overall reaction by itself or with the film, whatever its rate, among the calculated solids and this network's gases, by rev-vdW-DF2's free energy at 300 °C.", "MoH2Cp2": {"reaction": "2 MoSi2(s) + MoH2Cp2(g) → 3 MoC(s) + 4 SiC(s) + 3 CH4(g)", "electronic energy, and free energy at 200, 300 and 400 °C with each gas at 1 bar, in eV": {"rev-vdW-DF2": [-5.44, -6.57, -6.76, -6.95], "r²SCAN+rVV10": [-5.77, -6.89, -7.08, -7.28], "optB88-vdW": [-6.06, -7.18, -7.37, -7.57], "RPBE": [-3.39, -4.51, -4.71, -4.9]}, "agreement": "The functionals agree on the sign at 300 °C, where they differ by up to 2.66 eV, or 41% of its mean size."}, "SiH3Cl": {"reaction": "SiH3Cl(g) → 3/4 Si(s) + 1/4 SiCl4(g) + 3/2 H2(g)", "electronic energy, and free energy at 200, 300 and 400 °C with each gas at 1 bar, in eV": {"rev-vdW-DF2": [-0.21, -0.53, -0.59, -0.65], "r²SCAN+rVV10": [-0.18, -0.5, -0.56, -0.62], "optB88-vdW": [-0.17, -0.5, -0.56, -0.62], "RPBE": [-0.01, -0.33, -0.39, -0.45]}, "agreement": "The functionals agree on the sign at 300 °C, where they differ by up to 0.20 eV, or 38% of its mean size."}}, "decomposition_in_the_gas": {"method": "Single points in Gaussian bases in our DFT code, on PBE0-D3(BJ) structures, for the single steps that a search with the learned potential OrbMol-v2 found likeliest. Saddles have transition-state theory's rates, and bonds that break without one a ceiling, from rejoining at every collision. The rates are for 10 Pa of the vapour in 100 Pa of N2, and are forward ones alone, so less is lost where the products rejoin. Surfaces, chains and routes of several steps aren't counted, and can be far faster. Against 5 measured rates of silanes' and aluminium alkyls' eliminations at high pressure, the rates were off by a mean factor of 18.1 in ωB97M-V, 19.8 in PBE0-D3(BJ) and 86.0 in r²SCAN-D4. As free-energy barriers, in ωB97M-V, 8 differences between them of over 0.2 eV (0.68 on average) were 29% off, and 100% had the right sign. So ωB97M-V missed our pass mark (tenfold, with differences under 50% off and 85% right in sign). No transition metal's rate was checked, nor the slowing at low pressure. These rates aren't in the simulation.", "MoH2Cp2": {"fastest_at_400_°C": "MoH2Cp2 → MoCp2 + H2", "doubts": ["Some of these results are doubtful; see the notes after them."], "log10 of a ceiling on the calculated channels' forward rate per second at 200, 300 and 400 °C": {"ωB97M-V": [-1.3, 1.6, 3.7], "PBE0-D3(BJ)": [-1.9, 1.2, 3.3], "r²SCAN-D4": [-2.4, 0.8, 3.0], "ωB97M(2)": [-4.0, -0.6, 1.8]}, "notes_on_the_results": {"doubts": ["The fastest channel, MoH2Cp2 → MoCp2 + H2, needs a change of spin, so its real rate may be lower by many powers of ten.", "CCSD(T)'s barrier of MoH2Cp2 → MoCp2 + H2 isn't given, as its restricted orbitals can't hold opposed spins."]}}, "SiH3Cl": {"fastest_at_400_°C": "SiH3Cl → SiHCl + H2", "log10 of the calculated channels' forward rate per second at 200, 300 and 400 °C": {"ωB97M-V": [-16.1, -11.2, -7.7], "PBE0-D3(BJ)": [-14.9, -10.2, -6.9], "r²SCAN-D4": [-14.4, -9.8, -6.6], "ωB97M(2)": [-17.2, -12.1, -8.5], "CCSD(T)": [-16.5, -11.5, -8.0]}}}}, "simulated_growth": {"about": "Simulated every 25 °C. Growth is the metal's atoms a nm² in the last cycle, and counts from 0.15. It's unlimited, as in chemical vapour deposition, if it's over 30 or if a dose of the precursor by itself still deposits over a quarter as much after 200 to 1,900 s of it, on the shared steps, which lack any traps or routes that this cycle's add. That deposit may then still be changing, by tenfold or more. What one reactant deposits otherwise is named at about that share, and etching is a net loss of the metal. Such rates assume an endless supply of gas. Self-limited growth needn't be saturated, since the cycle may clear the residues that stop a reactant by itself. A window is where growth is self-limited, the metal's share of the deposit is within 9 at.% of the film's, the precursor doesn't go on depositing with its residues, and no foreign solid is named. One is named only if it's favoured at the end of every dose (in unlimited growth, of the precursor's), among the elements and the incomplete set of compounds, nearly all binary, that were calculated. The face also has to hold over one atom a nm² of each of its foreign elements, even if only in whole ligands, so a solid may be favoured within a window too. Of several, the one that gains most for each of its atoms is named, though another may be more stable. All four functionals put every checked deposition from a halide, a carbonyl or RuO4 too far uphill, by about half of its enthalpy's mean size, so a lack of growth, or etching, may be false even where they agree.", "doubt": "As the precursor lands, a ligand already lets go of much of its hold on the metal, so its binding includes that, and its first barriers aren't those of the whole molecule. Whether a search finds such a form is partly chance, and can make similar precursors' binding differ by over 2 eV. The precursor's carbon has no sink in the model's main runs, so any that stays shuts the face, and limits the growth by assumption. A lack of deposition by the precursor alone, or a window's upper end, is therefore no sign that it's stable. In the other limit, if its carbon can also become graphite with no barrier, which may be too easy, the precursor alone first goes on depositing at 575 °C in rev-vdW-DF2. Only bare C atoms and chains become graphite, so any other fragments can jam the face, and delay that by over 100 K.", "rev-vdW-DF2": {"outcomes": {"50 °C": "no growth of MoSi2", "75 to 250 °C": "no growth of MoSi2, with solid SiC favoured", "275 to 600 °C": "no growth of MoSi2, with solid C favoured", "625 to 650 °C": "no growth of MoSi2, with solid SiC favoured"}, "°C": [100, 150, 200, 250, 300, 350, 400], "Mo in a cycle": [0, 0, 0, 0, 0, 0.0067, 0], "Si in a cycle": [0, 0, 0, 0, 0, 0.013, 0], "Mo from the precursor alone, with no sink for its carbon": [0, 0, 0, 0, 0, 0.011, 0.015], "Mo from the precursor alone, if its residues can form solids, and its carbon graphite, with no barrier": [0, 0, 0, 0, 0, 0.012, 0.016], "still_changing_in_the_last_cycle": "350 °C", "C left in broken ligands by its first dose": [10, 12, 13, 13, 17, 23, 23], "at_400_°C_where_the_cycles_give_no_growth": {"left_on_each_nm2": {"Si*": 16, "cyclo[CCCHCHCH]*": 3.7, "CCHCHC*": 0.58, "C2*": 0.26}}}, "r²SCAN+rVV10": {"outcomes": {"50 to 75 °C": "no growth of MoSi2", "100 to 275 °C": "no growth of MoSi2, with solid SiC favoured", "300 to 600 °C": "no growth of MoSi2, with solid C favoured", "625 to 650 °C": "no growth of MoSi2, with solid SiC favoured"}, "°C": [100, 150, 200, 250, 300, 350, 400], "Mo in a cycle": [0, 0, 0, 0, 0, 0, 0.0055], "Si in a cycle": [0, 0, 0, 0, 0, 0, 0.011], "Mo from the precursor alone, with no sink for its carbon": [0, 0, 0, 0, 0, 0, 0], "Mo from the precursor alone, if its residues can form solids, and its carbon graphite, with no barrier": [0, 0, 0, 0, 0, 0, 0], "still_changing_in_the_last_cycle": "425 to 450 °C", "C left in broken ligands by its first dose": [17, 17, 18, 25, 26, 27, 25], "at_400_°C_where_the_cycles_give_no_growth": {"left_on_each_nm2": {"Si*": 16, "cyclo[CCCHCHCH]*": 2.4, "Mo(cyclo[CCHCHCHCH])*": 1.9, "CCHCHC*": 0.12}, "most_limiting_step": "None was confirmed. Making Mo(cyclo[CCHCHCHCH])* → Mo* + cyclo[CCHCHCHCH]* ten times faster both ways raises the growth a few cycles later from 0.0054 to 0.044, the most of 11 tried that pile up no residue, but that gain fades. Over the last 20 of 200 more cycles the mean growth is 0.00022 with that haste, and 0.0032 without. No other step was followed so long."}}, "optB88-vdW": {"outcomes": {"50 to 125 °C": "no growth of MoSi2, with solid SiC favoured", "150 °C": "no growth of MoSi2, with solid C favoured", "175 to 200 °C": "no growth of MoSi2, with solid SiC favoured", "225 to 550 °C": "no growth of MoSi2, with solid C favoured", "575 to 650 °C": "no growth of MoSi2, with solid SiC favoured"}, "°C": [100, 150, 200, 250, 300, 350, 400], "Mo in a cycle": [0, 0, 0, 0, 0, 0.0079, 0], "Si in a cycle": [0, 0, 0, 0, 0, 0.016, 0], "Mo from the precursor alone, with no sink for its carbon": [0, 0, 0, 0, 0, 0.0093, 0.019], "Mo from the precursor alone, if its residues can form solids, and its carbon graphite, with no barrier": [0, 0, 0, 0, 0, 0.0096, 0.021], "still_changing_in_the_last_cycle": "350 to 375 °C", "C left in broken ligands by its first dose": [18, 22, 22, 22, 23, 23, 23], "at_400_°C_where_the_cycles_give_no_growth": {"left_on_each_nm2": {"Si*": 16, "cyclo[CCCHCHCH]*": 4.0, "CCHCHC*": 0.29, "C2*": 0.14}}}, "RPBE": {"outcomes": {"50 to 400 °C": "no growth of MoSi2, with solid C favoured", "425 °C": "no growth of MoSi2, with solid SiC favoured", "450 to 500 °C": "no growth of MoSi2, with solid C favoured", "525 to 650 °C": "no growth of MoSi2, with solid SiC favoured"}, "°C": [100, 150, 200, 250, 300, 350, 400], "Mo in a cycle": [0, 0, 0, 0, 0, 0, 0], "Si in a cycle": [0, 0, 0, 0, 0, 0, 0], "Mo from the precursor alone, with no sink for its carbon": [0, 0, 0, 0, 0, 0, 0], "Mo from the precursor alone, if its residues can form solids, and its carbon graphite, with no barrier": [0, 0, 0, 0, 0, 0, 0], "still_changing_in_the_last_cycle": "475 to 500 °C", "C left in broken ligands by its first dose": [11, 12, 12, 12, 12, 11, 10], "at_400_°C_where_the_cycles_give_no_growth": {"left_on_each_nm2": {"Si*": 14, "CCHCHC*": 1.4, "Mo(cyclo[CCHCHCHCH])*": 1.3, "C2*": 0.58}, "most_limiting_step": "The face is still slowly filling with C, of which the doses remove less than they bring."}}, "rev-vdW-DF2, if every adsorbate crowds every other": {"50 to 100 °C": "no growth of MoSi2", "125 to 650 °C": "no growth of MoSi2, with solid C favoured"}, "rev-vdW-DF2, if a metal atom can join or leave the film with one halogen, as at a kink": {"50 °C": "no growth of MoSi2", "75 to 250 °C": "no growth of MoSi2, with solid SiC favoured", "275 to 600 °C": "no growth of MoSi2, with solid C favoured", "625 to 650 °C": "no growth of MoSi2, with solid SiC favoured"}}, "one_simulated_cycle": {"about": "Cycle 100 of rev-vdW-DF2's simulation at 400 °C, on each nm². Only the largest amounts are given.", "doses": [{"dose": "MoH2Cp2", "gases_given_off_less_taken_up": {}, "left_after_its_purge": {"Si*": 16, "cyclo[CCCHCHCH]*": 3.7, "CCHCHC*": 0.58, "C2*": 0.26}, "change_in_solids": {}}, {"dose": "SiH3Cl", "gases_given_off_less_taken_up": {}, "left_after_its_purge": {"Si*": 16, "cyclo[CCCHCHCH]*": 3.7, "CCHCHC*": 0.58, "C2*": 0.26}, "change_in_solids": {}}]}, "simulated_window_up_to_400_°C": {"rev-vdW-DF2": "none", "r²SCAN+rVV10": "none", "optB88-vdW": "none", "RPBE": "none", "agreement": "No functional has one.", "rev-vdW-DF2, if every adsorbate crowds every other": "none", "rev-vdW-DF2, if a metal atom can join or leave the film with one halogen, as at a kink": "none"}}